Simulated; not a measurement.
{"formula": "Ba3CrTa2O9", "space_group": "C2/m", "property": "dielectric response", "method": {"name": "r²SCAN+U (U = 1 eV on Cr) finite displacements for the vibrations and the Born charges, by forces and Berry phases, and HSE06 perturbation theory for the electronic permittivity, at 0 K, in its magnetic order and averaged over that order's domains", "program": "dft", "known_error": "In our tests of this method on magnetic insulators in which HSE06 gave a value, most of them with a U, the electronic permittivity was typically 5% from the measured one (12 crystals, whose mean errors reached 10%), and the static one typically 7% (15, many measured at room temperature, whose mean errors reached 21%)."}, "notes": ["Perturbation theory here doesn't take r²SCAN with spin, so the electronic permittivity is HSE06's, on the same structure.", "The indices and the reflectance, at normal incidence, hold well below the gap and above the vibrations, and the polarisability is by Clausius and Mossotti's relation. A single permittivity is a mean over directions, and the single index and the reflectance follow from the mean electronic permittivity. The principal indices are listed lowest first, and the birefringence is their spread.", "Tensors have x along a and y in the plane of a and b, and a Born tensor is that of the atom at its site's listed position, with a row for each direction of the field. An element's sites are numbered in the structure's order.", "The listed frequencies are harmonic, at Γ and transverse, with each degenerate set given once. Stability away from Γ wasn't calculated.", "The values leave out spin–orbit coupling.", "The remaining notes are on the crystal's structure and ground state.", "In our tests on oxides, the gap in r²SCAN with a U missed measured ones by 0.5 eV on average, and was about as often too wide as too narrow.", "r²SCAN+U can choose the wrong magnetic order, or give one to a crystal that really has none.", "With a U, an order of the d orbitals can distort a crystal far more than it really does."], "caution": "Some of these results are doubtful; see the notes after them.", "values": {"static_permittivity": 29.1, "electronic_permittivity": 4.43, "ionic_permittivity": 24.7, "refractive_index": 2.11, "principal_refractive_indices": [2.084, 2.113, 2.119], "birefringence": 0.035, "reflectance_below_the_gap": 0.127, "electronic_polarisability_Å3_per_formula_unit": 26.7, "static_permittivity_tensor": [[34.1, 0, -1.8], [0, 29.1, 0], [-1.8, 0, 24.2]], "electronic_permittivity_tensor": [[4.42, 0, 0.06], [0, 4.49, 0], [0.06, 0, 4.39]], "born_charges_e": [{"site": "Ba1", "mean": 2.79, "tensor": [[2.96, 0, -0.02], [0, 2.94, 0], [-0.04, 0, 2.47]]}, {"site": "Ba2", "mean": 2.81, "tensor": [[2.78, 0, -0.05], [0, 2.71, 0], [0.01, 0, 2.95]]}, {"site": "Cr", "mean": 2.37, "tensor": [[2.14, 0, 0.09], [0, 2.5, 0], [0.1, 0, 2.46]]}, {"site": "Ta", "mean": 6.8, "tensor": [[6.84, 0, 0.24], [0, 7.03, 0], [0.26, 0, 6.52]]}, {"site": "O1", "mean": -3.02, "tensor": [[-3.98, 0, 1.39], [0, -2.06, 0], [1.42, 0, -3.01]]}, {"site": "O2", "mean": -2.99, "tensor": [[-2.44, 0.98, -0.85], [1.01, -3.51, 1.43], [-0.85, 1.42, -3.02]]}, {"site": "O3", "mean": -2.62, "tensor": [[-3.38, 0, 0.95], [0, -1.94, 0], [0.82, 0, -2.54]]}, {"site": "O4", "mean": -2.54, "tensor": [[-2.18, -0.7, -0.51], [-0.7, -2.99, -0.93], [-0.49, -0.91, -2.44]]}], "infrared_active_frequencies_cm-1": [93, 99, 104, 120, 123, 129, 135, 140, 154, 193, 204, 219, 247, 249, 260, 278, 296, 301, 399, 410, 425, 484, 530, 561, 611, 628, 816], "permittivity_that_each_adds": [0.28, 0.85, 0.18, 2.41, 1.78, 2.09, 0.02, 0.91, 0.17, 3.5, 1.97, 4.61, 0.02, 1.23, 0.43, 1.78, 0.84, 0.17, 0.0, 0.0, 0.01, 0.18, 0.31, 0.52, 0.23, 0.2, 0.0], "other_optical_frequencies_cm-1": [86, 96, 104, 142, 152, 165, 208, 249, 255, 348, 365, 417, 584, 599, 784], "highest_polar_longitudinal_frequency_cm-1": 817}, "structure": {"cell": {"a": 10.263, "b": 5.708, "c": 7.174, "beta": 93.49}, "sites": [["Ba", "2a", 0, 0, 0], ["Ba", "4i", 0.3308, 0, 0.6629], ["Cr", "2c", 0, 0, 0.5], ["Ta", "4i", 0.3385, 0, 0.1735], ["O", "2b", 0, 0.5, 0], ["O", "4e", 0.25, 0.25, 0], ["O", "4i", 0.1892, 0, 0.3179], ["O", "8j", 0.0769, 0.2537, 0.6778]], "relaxed_in": "r²SCAN+U (U = 1 eV on Cr)", "starting_structure": "a calculated one from the Open Quantum Materials Database"}, "ground_state": {"method": "r²SCAN+U", "program": "dft", "energy_above_hull_meV_per_atom": 14, "magnetic_order": "antiferromagnetic"}, "notes_on_the_results": {"notes": ["Of the 24.7 that the ions add to the mean permittivity, 4.61 comes from the vibration at 219 cm⁻¹ (kinetic energy 77% O and 22% Ta), 3.50 from that at 193 cm⁻¹ (53% O and 42% Cr) and 2.41 from that at 120 cm⁻¹ (59% Ba, 21% Ta and 16% O). The lowest vibration that adds 0.1 or more is at 93 cm⁻¹ (86% Ba), and adds 0.28. The polar vibrations' mean frequency, weighted by what each adds and taken over inverse squares, is 165 cm⁻¹.", "The lowest optical vibration's kinetic energy is 89% Ba, and the highest one's 99% O.", "Where the gap without exact exchange is narrow or closed, as it is here, HSE06's electronic permittivity can be far off.", "The structure's symmetry forbids piezoelectricity.", "For comparison, the crystal was relaxed again and calculated wholly in PBEsol, with a U of 2.8 eV on Cr. Its volume there is 1.7% smaller. Its gap on the k-mesh is then 1.27 eV. That gives a mean electronic permittivity of 5.28 and a static one of 32.5, with the lowest vibration at 82 cm⁻¹. That relaxation, and any run in PBEsol with phonons or Berry phases, count in this record's times, but not in its values.", "The remaining notes are on the crystal's structure and ground state.", "The crystal's relaxation began in space group P-3m1 with 15 atoms in the primitive cell, and didn't keep that symmetry.", "The lowest calculated mixture of competing phases rests on the fitted energy of Cr, with which that metal's compounds are usually off by 0.1 eV for each of its atoms, and seldom by over 0.3. Alloys and other metal-rich compounds of Cr are left out in r²SCAN+U, and one of them might lower the mixture."]}, "run_times": {"this_property": ["r²SCAN+U finite-difference Γ-point phonons with their ground state (30 atoms, 64 k-points, spin-polarised): 44 min on 16 vCPUs (Intel Xeon).", "r²SCAN+U single point with Berry-phase polarisation, 46 runs (30 atoms, 168 k-points, spin-polarised): 47 s to 4.7 min each on 16 vCPUs, summing to 2.0 h.", "HSE06 single point (30 atoms, 18 k-points, spin-polarised): 15 min on 16 vCPUs (Intel Xeon).", "HSE06 DFPT permittivity and Born charges with their ground state (30 atoms, 18 k-points, further k-points of its own for the field's response, spin-polarised): 20 min on 32 vCPUs (Intel Xeon).", "PBEsol+U single point, 3 runs (30 atoms, spin-polarised): from 7 s to 17 s (both of those: 24 k-points) on 16 vCPUs, summing to 39 s.", "PBEsol+U search for the lowest filling of the orbitals (30 atoms, 8 k-points, spin-polarised, light settings): 40 s on 4 vCPUs (Intel Xeon).", "PBEsol+U relaxation (30 atoms, 24 k-points, spin-polarised, 6 steps): 12 s on 16 vCPUs (AMD EPYC).", "PBEsol+U single point with band energies, 2 runs (30 atoms, 96 k-points, spin-polarised): 47 s (bands at 112 k-points) and 89 s (bands at 59 k-points) on 16 vCPUs.", "PBEsol+U DFPT Γ-point phonons, permittivity and Born charges with their ground state (30 atoms, 64 k-points, further k-points of its own for the field's response, spin-polarised): 11 min on 16 vCPUs (Intel Xeon).", "Together these used 63 vCPU-hours."]}}